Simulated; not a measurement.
{"formula": "MgSiO3", "space_group": "R-3", "property": "point defect", "of": {"defect": "Al on Si's site"}, "method": {"name": "r²SCAN supercell at one k-point, searched from several starting structures in PBEsol, relaxed in VASP, given its energies by single points in our DFT code, corrected for its size, and set against HSE06's band edges", "program": "VASP 6.6.1 for the supercells' structures, with our DFT code for their energies, our DFT code for the band edges and the permittivity, and pydefect 0.10.1 for the correction", "known_error": "Twenty-four acceptors' levels were 0.26 eV from measured ones on average, and mostly too deep, and localised holes were up to 0.8 eV too deep; formation energies were 0.5 eV off for Schottky and Frenkel pairs, nearly all in halides, and a like calculation of neutral oxygen vacancies was 0.8 eV off. All those tests but the oxygen vacancies' had VASP's energies for the supercells, and not our DFT code's. The cells weren't relaxed again in our DFT code, which would usually change the energies only slightly. A capture's relaxation and emission peak are more sensitive to that."}, "notes": ["Charges from +1 to −1 were calculated, in a supercell of 80 atoms whose images lie 9.5 Å apart. There, at one mean-value k-point, away from Γ, VASP relaxed eleven defect structures with PBEsol, and then, with r²SCAN, the best at each charge that the defect held. A relaxation stops, often at its first step in the second functional, once it is predicted to gain under 4 meV more in the first or 8 meV in the second, and that gain is counted. One that runs out of steps may have up to 50 meV left. The size correction (after Kumagai and Oba) uses a static permittivity of 9.2 to 9.3 by axis.", "The remaining notes are on the crystal's structure and ground state.", "The gap in r²SCAN is typically 20 to 30% too narrow, by our tests."], "caution": "Some of these results are doubtful; see the notes after them.", "values": {"host_band_gap_eV": 8.13, "stable_charges": [0, -1], "further_charges_may_be_stable": true, "transition_levels": [{"charges": "0/-1", "above_valence_band_eV": 1.83, "below_conduction_band_eV": 6.3, "kind": "hole localised at the defect"}], "formation_energy_with_fermi_level_at_valence_band_top_eV": {"+1": 2.3, "0": 1.38, "-1": 3.21}, "formation_energy_with_fermi_level_in_mid_gap_eV": -0.86, "growth_for_these_energies": {"favours_the_defect": "most", "chemical_potentials_from_elements_at_0_K_eV": {"Al": -6.67, "Si": -6.86}, "in_equilibrium_with": ["the phases into which the crystal would decompose, in its place", "O₂ gas at 1000 K and 1 bar", "solid SiO₂ from the Materials Project", "solid Mg₂SiO₄ from the Materials Project", "solid Mg₂Al₄Si₅O₁₈ from the Materials Project"]}, "unpaired_electrons": {"0": 1, "-1": 0}, "capture_of_a_carrier": {"charge_before": 0, "captures": "electron", "zero_phonon_line_eV": 6.3, "relaxation_energy_eV": 1.54, "mean_phonon_energy_meV": 74, "huang_rhys_factor": 20.8, "classical_barrier_to_nonradiative_capture_eV": 3.68, "emission_peak_if_radiative_eV": 4.76, "emission_width_at_300_K_eV": 0.84}}, "structure": {"cell": {"a": 4.731, "c": 13.562}, "sites": [["Mg", "6c", 0, 0, 0.1404], ["Si", "6c", 0, 0, 0.3422], ["O", "18f", 0.0113, 0.3807, 0.9264]], "relaxed_in": "r²SCAN", "starting_structure": "a calculated one from the Materials Project"}, "ground_state": {"method": "r²SCAN", "program": "our DFT code", "energy_above_hull_meV_per_atom": 109, "magnetic_order": "none"}, "notes_on_the_results": {"notes": ["Aligned by the mean electrostatic potential, HSE06's valence-band top lies 0.89 eV below r²SCAN's, and its conduction-band bottom 0.16 eV above r²SCAN's, whose gap is 7.09 eV with the supercell's settings. Unless it is said below, a deep level stays put while those edges move, so its depth changes by that edge's shift.", "The formation energies and levels are from single points in our DFT code with r²SCAN, at the same k-point, on the structures that VASP relaxed: the perfect cell's and the defect's at charges of +1, 0 and −1, and also as the trapped hole distorts it. The elements' energies are our DFT code's too, as the chemical potentials are. The structures, the spins, the orbitals that decide which states count and the relaxation that follows a capture are VASP's. So are r²SCAN's own gap and band edges above, and the energy by which the perfect crystal traps a carrier, which therefore compares only roughly with the energies here.", "At the level (0/−1) the hole is localised on a single O (one with 1 Al, 2 Mg and 1 Si neighbours). Its energy is taken from the orbital that it empties, in the distorted cell with that orbital filled, since r²SCAN would spread it out, and moves with the valence-band top from r²SCAN to HSE06. It isn't known whether the defect can turn positive, since no starting structure put a second hole into the first one's distortion.", "At a charge of −1, it has 6 O at 1.84 to 1.92 Å, where Si had 6 O at 1.76 to 1.83 Å. At a charge of 0 the defect has the localised hole. 71% of its orbital is on one O, with 7% on another O nearby. The first O's bond to Si, of 1.73 Å, lengthens by 0.07 Å, its bond to Al, of 1.92 Å, lengthens by 0.33 Å, and its 2 bonds to Mg, of 1.96 to 2.13 Å, lengthen by between 0.04 and 0.10 Å. The O moves 0.19 Å relative to those neighbours.", "These energies put the crystal 102 meV per atom above its competing phases of other formulas, so it is taken as level with them, which narrows the chemical potentials' range or fixes them.", "At a charge of 0 the defect can capture an electron from the conduction-band bottom, which frees 6.30 eV. The atoms then move, by 1.6 amu^½ Å in mass-weighted distance, and give 1.54 eV to phonons, so the emission peaks at 4.76 eV. Of that relaxation, 0.46 eV is the correction for the cell's size, mostly for the ions' polarisation beyond it. The motion and its forces are only those within the cell. By the forces that set off that motion, the phonons' mean energy is 74 meV, and so the Huang–Rhys factor is 21. That makes the band 0.80 eV wide at half its height in the cold, and 0.84 eV at 300 K. The two states' parabolas cross 3.7 eV up, which is the classical barrier to capture without light. Any error in HSE06's gap passes into these energies. Stiff modes rule the phonons' mean energy, so the Huang–Rhys factor is a lower bound. In our tests in GaN, this method's emission peaks were 0.15 to 0.9 eV too low.", "By this method a hole also traps itself in the perfect crystal, by 0.93 eV, so no more than the rest of its depth binds it to the defect.", "O₂ is taken as no richer than at 1000 K and 1 bar, and all else is at 0 K. With the Fermi level less than 4.92 eV below the conduction-band bottom its energy is below zero, so it would form until it had pushed the Fermi level back. No growth is in equilibrium with so unstable a crystal. Its own atoms' chemical potentials are on average 0.10 eV higher than those that are used, and one element's may be many times that, which would shift the formation energies, but not the levels.", "Only the nearest neighbours are listed, so longer bonds may be left out. HSE06 often makes so wide a gap too narrow, by a few tenths of an eV or, in the widest, by over 2 eV, so levels may lie further from one edge or both than is given, and one just inside the true gap may be missed. The edges' error also passes into the formation energies of charged states, and of those with a shallow or localised carrier.", "The remaining notes are on the crystal's structure and ground state.", "The crystal lies 109 meV per atom above another structure of this formula, a measured one (COD 1548551) in space group P2_1/c."]}, "run_times": {"this_property": ["Our DFT code, r²SCAN single point (10 atoms, 100 k-points): 5 s on 4 vCPUs (AMD EPYC).", "Our DFT code, HSE06 single point with band energies (10 atoms, 4×4×4 k-mesh, bands at 1 k-point): 11 s on 16 vCPUs (AMD EPYC).", "Our DFT code, r²SCAN single point with band energies (10 atoms, 6×6×6 k-mesh, bands at 4 k-points): 7 s on 4 vCPUs (AMD EPYC).", "Our DFT code, r²SCAN DFPT Γ-point phonons, permittivity and Born charges with their ground state (10 atoms, 100 k-points, further k-points of its own for the field's response): 11 s on 16 vCPUs (AMD EPYC).", "pydefect, finite-size charge corrections, 20 runs: 2 to 3 s each on 4 vCPUs, summing to 46 s.", "Our DFT code, r²SCAN single point, 5 runs (80 atoms, 1 k-point): from 20 s (charged cell) to 41 s (spin-polarised) on 4 vCPUs (Intel Xeon), summing to 2.2 min.", "Our DFT code, r²SCAN single point with band energies (10 atoms, 6×6×6 k-mesh, bands at 18 k-points): 7 s on 4 vCPUs (Intel Xeon).", "Its runs, timed or not, include those on the perfect crystal, and any on an element, but not those behind its hull of competing phases."]}}